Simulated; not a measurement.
{"formula": "CaCr3(P2O7)2", "space_group": "P2_1/c", "property": "refractive index and optical absorption", "method": {"name": "r²SCAN+U by independent particles, moved to HSE06's gap, without excitons, local fields, phonons or spin–orbit coupling", "program": "dft", "known_error": "We have no test on magnets, and in our tests on 54 other crystals with direct gaps over 1.2 eV, it missed the refractive index measured below the gap by 3% on average."}, "notes": ["The onsets share the error of HSE06's gap. In our tests on 44 magnetic insulators of 3d metals, HSE06 missed the measured gap, mostly an edge of absorption, by 0.7 eV on average, and was usually too wide.", "The remaining notes are on the crystal's structure and ground state.", "In our tests on oxides, the gap in r²SCAN with a U missed measured ones by 0.5 eV on average, and was about as often too wide as too narrow.", "r²SCAN+U can choose the wrong magnetic order, or give one to a crystal that really has none."], "caution": "Some of these results are doubtful; see the notes after them.", "structure": {"cell": {"a": 7.407, "b": 7.716, "c": 9.605, "beta": 109.6}, "sites": [["Ca", "2a", 0, 0, 0], ["Cr", "2b", 0.5, 0, 0], ["Cr", "4e", 0.3167, 0.1349, 0.483], ["P", "4e", 0.0885, 0.0545, 0.697], ["P", "4e", 0.3829, 0.7116, 0.1945], ["O", "4e", 0.12, 0.5146, 0.8315], ["O", "4e", 0.1307, 0.1913, 0.5975], ["O", "4e", 0.1766, 0.6263, 0.1639], ["O", "4e", 0.1875, 0.0932, 0.8608], ["O", "4e", 0.3363, 0.6143, 0.616], ["O", "4e", 0.494, 0.5957, 0.1256], ["O", "4e", 0.4727, 0.7169, 0.3638]], "relaxed_in": "r²SCAN+U (U = 1 eV on Cr)", "starting_structure": "a calculated one from the Materials Project"}, "values": {"refractive_index_at_long_wavelengths": 1.68, "electronic_permittivity": 2.83, "refractive_index_at_589_nm": 1.7, "birefringence_at_long_wavelengths": 0.01, "birefringence_at_589_nm": 0.009, "abbe_number": 57, "onset_of_direct_absorption_at_1_per_μm_eV": 3.73, "onset_above_band_gap_eV": 0.1, "onset_of_direct_absorption_at_10_per_μm_eV": 6.72, "direct_absorption_at_589_nm_per_μm": 0, "efficiency_of_an_ideal_solar_cell_0.5_μm_thick_by_direct_absorption_percent": 0.3}, "ground_state": {"method": "r²SCAN+U", "program": "dft", "energy_above_hull_meV_per_atom": 59, "magnetic_order": "antiferromagnetic"}, "notes_on_the_results": {"notes": ["Every transition is moved up by 1.94 eV, which makes the least direct gap 3.63 eV, as in HSE06. That is also its band gap.", "The transition across r²SCAN+U's least direct gap is forbidden or nearly so: its Kane energy 2|p|²/m is under 0.01 eV. No transition at that point up to 3.0 eV higher has a mean Kane energy of 1 eV.", "Some polarisation reaches 1 per μm at 3.65 eV, and each has done so by 4.55 eV. But they don't all reach it at once until 5.24 eV.", "Up to 11 eV, the mean ε₂, smoothed by 0.1 eV, has peaks of 0.21 at 4.3 eV and 1.1 at 8.3 eV.", "The shift exceeds the gap that it corrects, so the strength of the absorption near the edge is uncertain. Where that absorption is strong, the index is uncertain too, even at long wavelengths. In a magnet one shift for all transitions is crude, and those within an ion's own shell, which colour many such crystals, are missing."]}, "run_times": {"this_property": ["HSE06 single point with band energies (88 atoms, 9 k-points, bands at 3 k-points, spin-polarised): 4.0 min on 32 vCPUs (AMD EPYC).", "r²SCAN+U single point with independent-particle optics (88 atoms, 40 k-points, 20-point k-mesh for the optics, 626 bands, k·p interpolation between the k-points, spin-polarised): 7.8 min on 16 vCPUs (AMD EPYC).", "r²SCAN+U single point with independent-particle optics (88 atoms, 40 k-points, 1 k-point for the optics, 198 empty bands, spin-polarised): 13 min on 16 vCPUs (AMD EPYC).", "Together these used 7.6 vCPU-hours."]}}